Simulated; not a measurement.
{"formula": "La5Mg2Al", "space_group": "I4/mmm", "property": "electric field gradients and quadrupole couplings", "method": {"name": "r²SCAN", "program": "dft", "known_error": "In our tests on 74 crystals, none a known magnet or with a U, 83 quadrupole couplings lay typically 10% from the measured ones, but small ones can be far off, and in four salts with nearly degenerate d orbitals Fe's Mössbauer splittings were mostly 1.6 to 3 times too large."}, "notes": ["The gradients are for atoms at rest. Vzz is the tensor's principal value of largest size. A coupling is the size of eQVzz/h, for the isotope's tabulated quadrupole moment Q (Stone, IAEA, INDC(NDS)-0833, 2021). A site's number counts its element's sites in the structure's order.", "The gradients are those of the magnetic state, whose order, uneven filling of the orbitals or slight distortion can give a site a gradient or an asymmetry that the structure's symmetry forbids. Where it makes a site's atoms differ, the largest is given. An NQR line leaves out the hyperfine field of that order, which would split it."], "caution": "Some of these results are doubtful; see the notes after them.", "values": {"sites": {"La1": {"Vzz_1e21_V_per_m2": -4.09, "asymmetry": 0.0, "isotope": "139La", "quadrupole_coupling_size_MHz": 20.4, "highest_NQR_line_MHz": 4.36}, "La2": {"Vzz_1e21_V_per_m2": 16.6, "asymmetry": 0.09, "isotope": "139La", "quadrupole_coupling_size_MHz": 82.8, "highest_NQR_line_MHz": 17.7}, "Mg": {"Vzz_1e21_V_per_m2": 0.61, "asymmetry": 0.26, "isotope": "25Mg", "quadrupole_coupling_size_MHz": 2.94, "highest_NQR_line_MHz": 0.871}, "Al": {"Vzz_1e21_V_per_m2": -0.33, "asymmetry": 0.0, "Vzz_axis": "along c (towards a neighbouring La)", "isotope": "27Al", "quadrupole_coupling_size_MHz": 1.17, "highest_NQR_line_MHz": 0.35}}}, "structure": {"cell": {"a": 8.308, "c": 7.327}, "sites": [["La", "2a", 0, 0, 0], ["La", "8f", 0.25, 0.25, 0.25], ["Mg", "4c", 0, 0.5, 0], ["Al", "2b", 0, 0, 0.5]], "relaxed_in": "r²SCAN", "starting_structure": "a calculated one from the Alexandria database"}, "ground_state": {"method": "r²SCAN", "program": "dft", "energy_above_hull_meV_per_atom": 97, "magnetic_order": "antiferromagnetic", "kind_of_order_is_decided_in_this_method": false}, "notes_on_the_results": {"notes": ["By Löwdin's projections, Al's p orbital along the axis of Vzz holds 0.74 electrons, and the two across it 0.81 each on average. These counts move charge from anions to cations, so they compare only between sites with like neighbours, and to about 0.03 electron. In our tests an imbalance of under 0.2 electron followed the gradient poorly.", "At La1, La2 and Mg, a coarser mesh of k-points may change the gradient by up to a quarter, or by 0.04 × 10²¹ V/m² where it is small.", "The remaining notes are on the crystal's structure and ground state.", "The magnetic order is undecided, since the lowest states are too close to rank with confidence. DFT often gives a metal weak moments that the real one lacks, so this one's may not be real."]}, "run_times": {"this_property": ["r²SCAN single point with electric field gradients, 2 runs (16 atoms, spin-polarised): 54 s (180 k-points) and 73 s (384 k-points) on 16 vCPUs (Intel Xeon).", "r²SCAN single point (16 atoms, 180 k-points, spin-polarised): 90 s on 16 vCPUs (Intel Xeon).", "Together these used 58 vCPU-minutes."]}}